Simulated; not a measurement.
{"formula": "InGa3N4", "space_group": "Cm", "property": "vacancy", "of": {"defect": "Ga vacancy", "site": ["Ga", "2a", 0.2459, 0, 0.5812], "charge": 0}, "method": {"name": "r²SCAN supercell, relaxed in a fixed cell", "program": "dft", "known_error": "In 25 pure metals the vacancy's energy was 0.3 eV from the measured one on average and up to 1.1 eV off, and five vacancies other than O's in compounds with a gap were 0.2 to 1.1 eV too low; no alloy or metallic compound was checked, and of magnetic compounds only two oxides, whose O vacancies were 0.3 and 0.9 eV too high."}, "notes": ["It is in a supercell of 80 atoms that repeats every 10.2 Å.", "In the compound the chemical potential of Ga is at most its element's, and wherever it is lower, the vacancy costs less by as much.", "Only the neutral defect was calculated, though in a crystal with a gap a charged one may cost less.", "An element's sites are numbered in the order in which the structure lists them.", "The remaining notes are on the crystal's structure and ground state.", "The gap in r²SCAN is typically 20 to 30% too narrow, by our tests."], "structure": {"cell": {"a": 12.063, "b": 3.266, "c": 5.681, "beta": 117.8}, "sites": [["In", "2a", 0, 0, 0], ["Ga", "2a", 0.2459, 0, 0.5812], ["Ga", "2a", 0.4981, 0, 0.5038], ["Ga", "2a", 0.7542, 0, 0.0913], ["N", "2a", 0.1994, 0, 0.1997], ["N", "2a", 0.4265, 0, 0.7427], ["N", "2a", 0.6864, 0, 0.6925], ["N", "2a", 0.9374, 0, 0.2919]], "relaxed_in": "r²SCAN", "starting_structure": "an ordered model of a disordered alloy, made by putting other elements into a structure from the Materials Project or the Crystallography Open Database and relaxing it with the learned potential PET-OMat"}, "values": {"formation_energy_with_its_atom_put_in_its_element_eV": 6.53, "the_same_with_no_atom_moved_eV": 8.06, "element_as": "α-Ga (space group Cmce)", "change_of_net_moment_muB": 1.0}, "ground_state": {"method": "r²SCAN", "program": "dft", "energy_above_hull_meV_per_atom": 55, "magnetic_order": "none"}, "notes_on_the_results": {"notes": ["Of the sites that DFT relaxed, the cheapest is Ga1.", "Relaxing moves the nearest atoms: 4 N by between 0.30 Å inwards and 0.23 Å outwards. That counts only the distance from the site, and the whole move is up to 2.67 Å. The distances that shorten by 0.4 Å or more, to under 3.6 Å, are 1 N–N from 3.22 to 1.18 Å, 1 In–In from 3.27 to 2.80 Å, 1 Ga–N from 3.84 to 2.15 Å, 1 Ga–N from 3.79 to 2.82 Å, 1 Ga–N from 4.97 to 2.92 Å, 1 Ga–N from 3.84 to 3.19 Å and 6 more, which may include new bonds.", "The crystal's gap in r²SCAN is 1.39 eV, and the vacancy leaves 1.0 electrons in it, about 0.5 eV above the valence band. Further filled levels lie up to about 0.3 eV above the valence band.", "A learned potential (PET-OMat) gave DFT its first guesses. It also pushed the atoms around this vacancy to look for other minima, and the lowest that it reached in that way led DFT to the form that counts. Such a search can miss a still lower one. 12 further starting structures for DFT had a new bond between two of the vacancy's anions. Those gave no clearly lower form. Also relaxed: Ga1 from a starting structure with bonded anions, 0.27 eV higher (its largest move is N's 2.26 Å, its shortest new contact is N–N at 1.20 Å and its highest filled level lies about 1.0 eV above the valence band); Ga2 from a pushed guess, 0.37 eV higher (its largest move is N's 2.30 Å, its shortest new contact is N–N at 1.19 Å and its highest filled level lies about 0.8 eV above the valence band); Ga2 from a starting structure with bonded anions, 0.57 eV higher (its largest move is N's 1.99 Å, its shortest new contact is N–N at 1.22 Å and its highest filled level lies about 0.9 eV above the valence band); Ga3 from its first guess, 0.66 eV higher; Ga1 from its first guess, 0.67 eV higher; Ga2 from its first guess, 0.88 eV higher; Ga3 from a pushed guess, 0.96 eV higher; Ga2 from a starting structure with bonded anions, 1.51 eV higher; Ga3 from a starting structure with bonded anions, 1.94 eV higher; Ga3 from a starting structure with bonded anions, 2.06 eV higher; Ga1 from a starting structure with bonded anions, 2.15 eV higher; Ga2 from a starting structure with bonded anions, 2.24 eV higher; and 1 more."]}, "run_times": {"this_property": ["The learned potential PET-OMat, relaxations of a supercell with a vacancy (79 atoms, 3 defect positions): 79 s on 16 vCPUs (AMD EPYC).", "r²SCAN relaxation in a fixed cell, 43 runs (9 k-points): from 21 s (79 atoms, 4 steps) to 2.6 min (79 atoms, 15 steps) on 16 vCPUs (AMD EPYC), summing to 58 min.", "r²SCAN single point, 55 runs (79 atoms, spin-polarised): from 35 s (9 k-points) to 2.3 min (3×3×3 k-mesh) on 16 vCPUs (AMD EPYC), summing to 50 min.", "r²SCAN single point, 2 runs (8 atoms): 11 s (90 k-points) and 17 s (270 k-points) on 4 vCPUs (Intel Xeon).", "Together these used 29 vCPU-hours.", "Its runs, timed or not, include those on the perfect crystal, but not any shared ones behind its element's energy."]}}